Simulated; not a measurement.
{"formula": "HSO3F", "space_group": "P2_12_12_1", "property": "infrared spectrum", "method": {"name": "r²SCAN+rVV10, from the harmonic vibrations at Γ and the Born charges, with the response to a field in r²SCAN", "program": "dft", "known_error": "In our tests of r²SCAN on 200 measured infrared and Raman lines of 41 crystals, half of the frequencies were within 1.6% and nine in ten within 7%, soft ones worst, but no intensity was compared with a measurement."}, "notes": ["By symmetry, the optical modes are 18A, seen in Raman spectra alone; and 17B1 + 17B2 + 17B3, seen in both Raman and infrared spectra.", "Only a few kinds of bond are examined in naming a mode's motion, so it may also stretch others.", "The lines are at their harmonic, transverse frequencies. Stability away from Γ wasn't calculated. Intensities are areas, averaged over directions and for a mole of the formula as it's written. A relative one has the largest as 100, and is null where symmetry forbids the line. Brackets give the direction of the field that is absorbed. Only the main shares of the kinetic energy are given.", "Harmonic stretches of bonds to H lie several per cent above the real ones.", "The remaining notes are on the crystal's structure and ground state.", "In a crystal of molecules, the gap in r²SCAN+rVV10 was typically 35 to 45% narrower than by G₀W₀ in our tests."], "values": {"infrared_active_lines": 51, "strongest_line_cm-1": 2946, "its_intensity_km_per_mol": 2974, "total_intensity_km_per_mol": 5446, "highest_polar_longitudinal_frequency_cm-1": 3104, "lines": [{"frequency_cm-1": 52, "symmetry": "A", "relative_intensity": null, "raman_active": true, "kinetic_energy": "O 57%, F 28%"}, {"frequency_cm-1": 61, "symmetry": "A", "relative_intensity": null, "raman_active": true, "kinetic_energy": "O 51%, S 32%, F 17%", "motion": "shifts HSO₃F groups"}, {"frequency_cm-1": 63, "symmetry": "B2 (∥ b)", "relative_intensity": 0, "raman_active": true, "kinetic_energy": "O 51%, F 27%, S 21%", "motion": "shifts HSO₃F groups"}, {"frequency_cm-1": 64, "symmetry": "B1 (∥ c)", "relative_intensity": 0, "raman_active": true, "kinetic_energy": "O 49%, S 32%, F 19%", "motion": "shifts HSO₃F groups"}, {"frequency_cm-1": 67, "symmetry": "B1 (∥ c)", "relative_intensity": 0, "raman_active": true, "kinetic_energy": "O 54%, F 40%", "motion": "turns HSO₃F groups"}, {"frequency_cm-1": 81, "symmetry": "B3 (∥ a)", "relative_intensity": 0, "raman_active": true, "kinetic_energy": "O 76%", "motion": "turns HSO₃F groups"}, {"frequency_cm-1": 82, "symmetry": "A", "relative_intensity": null, "raman_active": true, "kinetic_energy": "O 52%, F 44%", "motion": "turns HSO₃F groups"}, {"frequency_cm-1": 85, "symmetry": "B1 (∥ c)", "relative_intensity": 0, "raman_active": true, "kinetic_energy": "O 49%, F 27%, S 22%", "motion": "shifts HSO₃F groups"}, {"frequency_cm-1": 87, "symmetry": "B2 (∥ b)", "relative_intensity": 0, "raman_active": true, "kinetic_energy": "O 45%, F 41%", "motion": "turns HSO₃F groups"}, {"frequency_cm-1": 88, "symmetry": "B3 (∥ a)", "relative_intensity": 0, "raman_active": true, "kinetic_energy": "F 52%, O 36%"}, {"frequency_cm-1": 90, "symmetry": "A", "relative_intensity": null, "raman_active": true, "kinetic_energy": "O 72%, F 16%", "motion": "turns HSO₃F groups"}, {"frequency_cm-1": 102, "symmetry": "A", "relative_intensity": null, "raman_active": true, "kinetic_energy": "O 71%, S 27%", "motion": "shifts HSO₃F groups"}, {"frequency_cm-1": 105, "symmetry": "B1 (∥ c)", "relative_intensity": 0, "raman_active": true, "kinetic_energy": "O 86%", "motion": "turns HSO₃F groups"}, {"frequency_cm-1": 111, "symmetry": "B2 (∥ b)", "relative_intensity": 0, "raman_active": true, "kinetic_energy": "F 47%, O 44%", "motion": "turns HSO₃F groups"}, {"frequency_cm-1": 112, "symmetry": "B3 (∥ a)", "relative_intensity": 0, "raman_active": true, "kinetic_energy": "O 60%, F 29%", "motion": "turns HSO₃F groups"}, {"frequency_cm-1": 126, "symmetry": "A", "relative_intensity": null, "raman_active": true, "kinetic_energy": "O 51%, F 31%, S 16%"}, {"frequency_cm-1": 128, "symmetry": "B1 (∥ c)", "relative_intensity": 0, "raman_active": true, "kinetic_energy": "O 70%, F 25%", "motion": "turns HSO₃F groups"}, {"frequency_cm-1": 131, "symmetry": "B2 (∥ b)", "relative_intensity": 0, "raman_active": true, "kinetic_energy": "O 83%", "motion": "turns HSO₃F groups"}, {"frequency_cm-1": 134, "symmetry": "B3 (∥ a)", "relative_intensity": 0, "raman_active": true, "kinetic_energy": "O 47%, F 32%, S 21%", "motion": "shifts HSO₃F groups"}, {"frequency_cm-1": 246, "symmetry": "B2 (∥ b)", "relative_intensity": 0, "raman_active": true, "kinetic_energy": "O 81%", "motion": "turns HSO₃F groups"}, {"frequency_cm-1": 265, "symmetry": "B3 (∥ a)", "relative_intensity": 0, "raman_active": true, "kinetic_energy": "O 87%", "motion": "turns HSO₃F groups"}, {"frequency_cm-1": 376, "symmetry": "A", "relative_intensity": null, "raman_active": true, "kinetic_energy": "O 65%, F 29%", "motion": "bends HSO₃F groups"}, {"frequency_cm-1": 381, "symmetry": "B1 (∥ c)", "relative_intensity": 0, "raman_active": true, "kinetic_energy": "O 64%, F 31%", "motion": "bends HSO₃F groups"}, {"frequency_cm-1": 392, "symmetry": "B3 (∥ a)", "relative_intensity": 0, "raman_active": true, "kinetic_energy": "O 74%, F 21%", "motion": "bends HSO₃F groups"}, {"frequency_cm-1": 394, "symmetry": "B2 (∥ b)", "relative_intensity": 0, "raman_active": true, "kinetic_energy": "O 70%, F 27%", "motion": "bends HSO₃F groups"}, {"frequency_cm-1": 397, "symmetry": "B3 (∥ a)", "relative_intensity": 0, "raman_active": true, "kinetic_energy": "O 67%, F 31%", "motion": "bends HSO₃F groups"}, {"frequency_cm-1": 399, "symmetry": "B2 (∥ b)", "relative_intensity": 0, "raman_active": true, "kinetic_energy": "O 66%, F 30%", "motion": "bends HSO₃F groups"}, {"frequency_cm-1": 403, "symmetry": "A", "relative_intensity": null, "raman_active": true, "kinetic_energy": "O 62%, F 34%", "motion": "bends HSO₃F groups"}, {"frequency_cm-1": 417, "symmetry": "B1 (∥ c)", "relative_intensity": 0, "raman_active": true, "kinetic_energy": "O 64%, F 33%", "motion": "bends HSO₃F groups"}, {"frequency_cm-1": 528, "symmetry": "A", "relative_intensity": null, "raman_active": true, "kinetic_energy": "O 59%, S 21%, F 18%", "motion": "bends HSO₃F groups"}, {"frequency_cm-1": 528, "symmetry": "B1 (∥ c)", "relative_intensity": 3, "raman_active": true, "kinetic_energy": "O 63%, S 23%", "motion": "bends HSO₃F groups"}, {"frequency_cm-1": 529, "symmetry": "B3 (∥ a)", "relative_intensity": 2, "raman_active": true, "kinetic_energy": "O 56%, F 23%, S 20%", "motion": "bends HSO₃F groups"}, {"frequency_cm-1": 530, "symmetry": "B2 (∥ b)", "relative_intensity": 0, "raman_active": true, "kinetic_energy": "O 58%, S 21%, F 18%", "motion": "bends HSO₃F groups"}, {"frequency_cm-1": 531, "symmetry": "B3 (∥ a)", "relative_intensity": 0, "raman_active": true, "kinetic_energy": "O 56%, S 25%", "motion": "bends HSO₃F groups"}, {"frequency_cm-1": 534, "symmetry": "B1 (∥ c)", "relative_intensity": 0, "raman_active": true, "kinetic_energy": "O 58%, F 24%, S 19%", "motion": "bends HSO₃F groups"}, {"frequency_cm-1": 536, "symmetry": "A", "relative_intensity": null, "raman_active": true, "kinetic_energy": "O 62%, S 20%, F 16%", "motion": "bends HSO₃F groups"}, {"frequency_cm-1": 538, "symmetry": "B2 (∥ b)", "relative_intensity": 0, "raman_active": true, "kinetic_energy": "O 58%, S 21%, F 18%", "motion": "bends HSO₃F groups"}, {"frequency_cm-1": 558, "symmetry": "B2 (∥ b)", "relative_intensity": 0, "raman_active": true, "kinetic_energy": "O 72%, S 18%", "motion": "bends HSO₃F groups"}, {"frequency_cm-1": 565, "symmetry": "B3 (∥ a)", "relative_intensity": 0, "raman_active": true, "kinetic_energy": "O 72%, S 18%", "motion": "bends HSO₃F groups"}, {"frequency_cm-1": 572, "symmetry": "B1 (∥ c)", "relative_intensity": 1, "raman_active": true, "kinetic_energy": "O 68%, S 19%", "motion": "bends HSO₃F groups"}, {"frequency_cm-1": 586, "symmetry": "A", "relative_intensity": null, "raman_active": true, "kinetic_energy": "O 70%, S 18%", "motion": "bends HSO₃F groups"}, {"frequency_cm-1": 704, "symmetry": "B1 (∥ c)", "relative_intensity": 0, "raman_active": true, "kinetic_energy": "H 92%", "motion": "bends HSO₃F groups"}, {"frequency_cm-1": 708, "symmetry": "A", "relative_intensity": null, "raman_active": true, "kinetic_energy": "H 92%", "motion": "bends HSO₃F groups"}, {"frequency_cm-1": 724, "symmetry": "B2 (∥ b)", "relative_intensity": 0, "raman_active": true, "kinetic_energy": "H 94%", "motion": "bends HSO₃F groups"}, {"frequency_cm-1": 725, "symmetry": "B3 (∥ a)", "relative_intensity": 6, "raman_active": true, "kinetic_energy": "H 95%", "motion": "bends HSO₃F groups"}, {"frequency_cm-1": 792, "symmetry": "A", "relative_intensity": null, "raman_active": true, "kinetic_energy": "F 57%, S 35%", "motion": "stretches S–F"}, {"frequency_cm-1": 794, "symmetry": "B3 (∥ a)", "relative_intensity": 9, "raman_active": true, "kinetic_energy": "F 56%, S 34%", "motion": "stretches S–F"}, {"frequency_cm-1": 798, "symmetry": "B2 (∥ b)", "relative_intensity": 0, "raman_active": true, "kinetic_energy": "F 55%, S 33%", "motion": "stretches S–F"}, {"frequency_cm-1": 809, "symmetry": "B1 (∥ c)", "relative_intensity": 0, "raman_active": true, "kinetic_energy": "F 54%, S 34%", "motion": "stretches S–F"}, {"frequency_cm-1": 955, "symmetry": "B2 (∥ b)", "relative_intensity": 3, "raman_active": true, "kinetic_energy": "O 74%, S 25%", "motion": "stretches S–O"}, {"frequency_cm-1": 963, "symmetry": "A", "relative_intensity": null, "raman_active": true, "kinetic_energy": "O 73%, S 26%", "motion": "stretches S–O"}, {"frequency_cm-1": 970, "symmetry": "B1 (∥ c)", "relative_intensity": 4, "raman_active": true, "kinetic_energy": "O 71%, S 27%", "motion": "stretches S–O"}, {"frequency_cm-1": 971, "symmetry": "B3 (∥ a)", "relative_intensity": 4, "raman_active": true, "kinetic_energy": "O 73%, S 26%", "motion": "stretches S–O"}, {"frequency_cm-1": 1173, "symmetry": "A", "relative_intensity": null, "raman_active": true, "kinetic_energy": "O 68%, S 23%", "motion": "stretches S–O symmetrically"}, {"frequency_cm-1": 1181, "symmetry": "B1 (∥ c)", "relative_intensity": 21, "raman_active": true, "kinetic_energy": "O 67%, S 25%", "motion": "stretches S–O symmetrically"}, {"frequency_cm-1": 1239, "symmetry": "B2 (∥ b)", "relative_intensity": 7, "raman_active": true, "kinetic_energy": "O 62%, S 26%", "motion": "stretches S–O symmetrically"}, {"frequency_cm-1": 1242, "symmetry": "B3 (∥ a)", "relative_intensity": 0, "raman_active": true, "kinetic_energy": "O 65%, S 34%", "motion": "stretches S–O symmetrically"}, {"frequency_cm-1": 1290, "symmetry": "B3 (∥ a)", "relative_intensity": 0, "raman_active": true, "kinetic_energy": "H 74%, O 19%", "motion": "bends HSO₃F groups"}, {"frequency_cm-1": 1291, "symmetry": "B1 (∥ c)", "relative_intensity": 0, "raman_active": true, "kinetic_energy": "H 70%, O 20%", "motion": "bends HSO₃F groups"}, {"frequency_cm-1": 1294, "symmetry": "B2 (∥ b)", "relative_intensity": 0, "raman_active": true, "kinetic_energy": "H 74%, O 18%", "motion": "bends HSO₃F groups"}, {"frequency_cm-1": 1300, "symmetry": "A", "relative_intensity": null, "raman_active": true, "kinetic_energy": "H 79%", "motion": "bends HSO₃F groups"}, {"frequency_cm-1": 1403, "symmetry": "A", "relative_intensity": null, "raman_active": true, "kinetic_energy": "O 51%, S 46%", "motion": "stretches S–O antisymmetrically"}, {"frequency_cm-1": 1422, "symmetry": "B1 (∥ c)", "relative_intensity": 6, "raman_active": true, "kinetic_energy": "O 45%, S 42%", "motion": "stretches S–O antisymmetrically"}, {"frequency_cm-1": 1427, "symmetry": "B3 (∥ a)", "relative_intensity": 0, "raman_active": true, "kinetic_energy": "O 43%, S 41%, H 16%", "motion": "stretches S–O antisymmetrically"}, {"frequency_cm-1": 1428, "symmetry": "B2 (∥ b)", "relative_intensity": 9, "raman_active": true, "kinetic_energy": "O 48%, S 45%", "motion": "stretches S–O antisymmetrically"}, {"frequency_cm-1": 2942, "symmetry": "A", "relative_intensity": null, "raman_active": true, "kinetic_energy": "H 93%", "motion": "stretches O–H"}, {"frequency_cm-1": 2946, "symmetry": "B1 (∥ c)", "relative_intensity": 100, "raman_active": true, "kinetic_energy": "H 93%", "motion": "stretches O–H"}, {"frequency_cm-1": 3046, "symmetry": "B2 (∥ b)", "relative_intensity": 1, "raman_active": true, "kinetic_energy": "H 93%", "motion": "stretches O–H"}, {"frequency_cm-1": 3099, "symmetry": "B3 (∥ a)", "relative_intensity": 1, "raman_active": true, "kinetic_energy": "H 93%", "motion": "stretches O–H"}]}, "structure": {"cell": {"a": 4.711, "b": 6.502, "c": 9.27}, "sites": [["H", "4a", 0.2068, 0.0633, 0.2979], ["S", "4a", 0.1614, 0.026, 0.5894], ["O", "4a", 0.2102, 0.9408, 0.4494], ["O", "4a", 0.2192, 0.1263, 0.1989], ["O", "4a", 0.2306, 0.2334, 0.6208], ["F", "4a", 0.1624, 0.5028, 0.8823]], "relaxed_in": "r²SCAN+rVV10", "starting_structure": "a measured one from the Crystallography Open Database"}, "ground_state": {"method": "r²SCAN+rVV10", "program": "dft", "energy_above_hull_meV_per_atom": 0, "magnetic_order": "none"}, "notes_on_the_results": {"notes": ["The Born charges, as means over directions and each element's atoms, are 0.83 for H, 3.31 for S, −1.12 for O and −0.79 for F. A line's dipole needn't follow from the mean Born charges, since their principal values run from 0.31 to 1.77 for H, from −2.18 to −0.56 for O and from −1.48 to −0.44 for F.", "The remaining notes are on the crystal's structure and ground state.", "Its volume ends 7% smaller than in the measured structure from which it began. The calculation leaves out thermal and zero-point expansion."]}, "run_times": {"this_property": ["r²SCAN+rVV10 finite-difference Γ-point phonons with their ground state (24 atoms, 36 k-points): 3.9 min on 16 vCPUs (Intel Xeon).", "r²SCAN DFPT permittivity and Born charges with their ground state (24 atoms, 36 k-points, further k-points of its own for the field's response): 19 s on 16 vCPUs (Intel Xeon).", "Together these used 68 vCPU-minutes."]}}